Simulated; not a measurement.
{"formula": "Pb2Rh2O7", "space_group": "Fd-3m", "property": "band gap", "method": {"name": "HSE06, without phonons or spin–orbit coupling, but for the values that name the coupling", "program": "dft", "known_error": "In our tests on 13 compounds of Ru, Rh or Os without moments, to which it gave under 2.3 eV, HSE06's gap was always wider than the measured one, by 0.35 eV on average."}, "notes": ["The change that spin–orbit coupling makes to the gap is from HSE06 made self-consistent with it."], "values": {"band_gap_eV": 1.14, "gap_type": "indirect", "valence_top_at": "X", "conduction_bottom_at": "Γ", "least_direct_gap_eV": 1.27, "least_direct_gap_at": "Γ", "band_gap_with_spin_orbit_eV": 1.16, "least_direct_gap_with_spin_orbit_eV": 1.26}, "structure": {"origin_choice": 2, "cell": {"a": 10.164}, "sites": [["Pb", "16c", 0, 0, 0], ["Rh", "16d", 0.5, 0.5, 0.5], ["O", "8a", 0.125, 0.125, 0.125], ["O", "48f", 0.4169, 0.125, 0.125]], "relaxed_in": "r²SCAN", "starting_structure": "a calculated one from the Alexandria database"}, "ground_state": {"method": "r²SCAN", "program": "dft", "energy_above_hull_meV_per_atom": 0, "band_gap_eV": 0.62, "band_gap_with_spin_orbit_eV": 0.64, "magnetic_order": "none"}, "run_times": {"this_property": ["HSE06 single point, 2 runs (22 atoms): 12 s (16 k-points) and 45 s (4×4×4 k-mesh) on 16 vCPUs (Intel Xeon).", "HSE06+SOC single point (22 atoms, 16 k-points): 2.7 min on 16 vCPUs (Intel Xeon).", "Together these used 59 vCPU-minutes."]}}